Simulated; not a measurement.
{"formula": "GdTaO4", "space_group": "I4_1/a", "property": "lattice thermal conductivity", "of": {"temperature_K": 300}, "method": {"name": "harmonic phonons by finite displacements in r²SCAN", "program": "Our DFT code for the forces and phonopy 4.13 for the interpolation, with our own scripts for the force constants and sums", "known_error": "In our tests of r²SCAN, 11 of 136 crystals with a measured structure had an imaginary mode, and in 7 crystals whose lowest mode was at 20i to 73i cm⁻¹, VASP's lay within 9 cm⁻¹ of it."}, "notes": ["Wavevectors q are in the reciprocal axes of the conventional cell.", "The values leave out spin–orbit coupling.", "The remaining notes are on the crystal's structure and ground state.", "In a wide-gap oxide of Ti, V, Nb, Ta, Mo or W, the gap in r²SCAN is typically 0 to 15% below the measured edge of absorption, by our tests.", "r²SCAN can choose the wrong magnetic order, or give one to a crystal that really has none."], "structure": {"origin_choice": 2, "cell": {"a": 5.25, "c": 11.115}, "sites": [["Gd", "4a", 0, 0.25, 0.125], ["Ta", "4b", 0, 0.25, 0.625], ["O", "16f", 0.175, 0.0033, 0.7146]], "relaxed_in": "r²SCAN", "starting_structure": "a guess, made by putting other elements into another crystal's structure, and relaxing or resizing it with learned potentials"}, "values": {"conductivity_W_per_m_K": null}, "ground_state": {"method": "r²SCAN", "program": "our DFT code", "energy_above_hull_meV_per_atom": 16, "magnetic_order": "antiferromagnetic"}, "notes_on_the_results": {"notes": ["No conductivity was calculated, since the Boltzmann equation needs every phonon to be real.", "There are imaginary modes at 1 of the 4 wavevectors that were calculated. The lowest calculated mode is 16i cm⁻¹ at q = (1/2, 0, 1/2). It has 57% of its kinetic energy on Ta, 21% on Gd and 21% on O. O moves furthest. So the crystal would probably distort at 0 K, unless zero-point motion prevents it. Heat can make such a structure stable, which harmonic phonons can't show. The interpolation between the waves goes down to 39i cm⁻¹, which may be its own error.", "The remaining notes are on the crystal's structure and ground state.", "The crystal lies 16 meV per atom above another structure of this formula, one from the Materials Project in space group P2/c."]}, "run_times": {"this_property": ["Our DFT code, r²SCAN single point, 11 runs (12 atoms, 72 k-points, spin-polarised): 27 to 45 s each on 4 vCPUs (AMD EPYC), summing to 7.3 min.", "Our DFT code, r²SCAN single point, 32 runs (24 atoms, 36 k-points, spin-polarised): 22 to 31 s each on 16 vCPUs (AMD EPYC), summing to 14 min.", "Our DFT code, PBEsol single point, 2 runs (12 atoms, spin-polarised): 11 s (75 k-points) and 28 s (245 k-points) on 4 vCPUs (AMD EPYC).", "Our DFT code, PBEsol relaxation (12 atoms, 75 k-points, spin-polarised, 6 steps): 14 s on 4 vCPUs (AMD EPYC).", "Our DFT code, PBEsol single point with band energies (12 atoms, 245 k-points, bands at 82 k-points, spin-polarised): 19 s on 16 vCPUs (AMD EPYC).", "Our DFT code, PBEsol single point with band energies (12 atoms, 245 k-points, bands at 41 k-points, spin-polarised): 37 s on 4 vCPUs (AMD EPYC).", "Our DFT code, PBEsol DFPT permittivity and Born charges with their ground state (12 atoms, 75 k-points, spin-polarised): 67 s on 16 vCPUs (AMD EPYC).", "phonopy, phonon spectrum and thermal properties from given force constants (12 atoms): 6 s on 4 vCPUs (AMD EPYC).", "phonopy, phonon density of states from given force constants (12 atoms): 3 s on 4 vCPUs (AMD EPYC).", "Together these used 4.7 vCPU-hours."]}}